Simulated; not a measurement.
{"formula": "Cs2PaNpSe6", "space_group": "Fm-3m", "property": "Bader charges", "method": {"name": "r²SCAN+rVV10, with Bader's analysis of the density", "program": "our DFT code", "known_error": "In our tests on over 100 crystals, our DFT code's and VASP's mean charges of an element differed by 0.01 e in the median, and by about 0.3 e at most, in perchlorates, where our DFT code's match a calculation with all the electrons."}, "notes": ["A Bader charge is not an oxidation state: in a salt it's usually smaller, and in an alloy it also counts how the atoms share the space.", "Our own script averages the atoms' charges, and gives any maximum of the density on a bond between two like atoms of a non-metal or metalloid to those atoms.", "Electrons between the atoms, as in an electride, count as an atom's unless the density has a maximum there.", "The values leave out spin–orbit coupling.", "The remaining notes are on the crystal's structure and ground state.", "Few compounds of Pa have been made, so a missing competing phase is likelier than usual.", "A partly filled 5f shell has several states in r²SCAN, and a calculation can end in one that is up to 0.1 eV per atom above the lowest, with another gap and another ranking of the magnetic orders.", "The ground state's moments on neptunium are the spins alone, without the orbital moments that spin–orbit coupling brings. The real moments on neptunium, and their order, may be quite different, or they may vanish.", "r²SCAN puts the filled 5f levels of protactinium and neptunium too high and the empty ones too low, which can close a gap.", "r²SCAN+rVV10 can give a metal moments that are too large, or that the real one lacks, and can choose the wrong order."], "caution": "The crystal's structure or ground state is in some doubt; see the notes after the results.", "structure": {"cell": {"a": 11.005}, "sites": [["Cs", "8c", 0.25, 0.25, 0.25], ["Pa", "4a", 0, 0, 0], ["Np", "4b", 0.5, 0.5, 0.5], ["Se", "24e", 0.2486, 0, 0]], "relaxed_in": "r²SCAN+rVV10", "starting_structure": "a calculated one from the Alexandria database"}, "values": {"mean_charges_e": {"Cs": 0.81, "Pa": 2.15, "Np": 1.89, "Se": -0.94}, "mean_basin_volumes_Å3": {"Cs": 37.4, "Pa": 19.7, "Np": 19.9, "Se": 36.5}}, "ground_state": {"method": "r²SCAN+rVV10", "program": "our DFT code", "energy_above_hull_meV_per_atom": 46, "magnetic_order": "antiferromagnetic", "kind_of_order_is_decided_in_this_method": false}, "notes_on_the_results": {"notes": ["The remaining notes are on the crystal's structure and ground state.", "Its orders lie further apart than couplings of spins could put them, mostly by their fillings of the 5f orbitals, so the order is in doubt."]}, "run_times": {"this_property": ["Our DFT code, r²SCAN+rVV10 single point with Bader charges (20 atoms, 196 k-points, spin-polarised): 2.7 min on 16 vCPUs (Intel Xeon)."]}}